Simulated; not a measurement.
{"formula": "PbSn5Br12", "space_group": "C2/m", "property": "Bader charges", "method": {"name": "r²SCAN+rVV10, with Bader's analysis of the density", "program": "our DFT code", "known_error": "In our tests on over 100 crystals, our DFT code's and VASP's mean charges of an element differed by 0.01 e in the median, and by about 0.3 e at most, in perchlorates, where our DFT code's match a calculation with all the electrons."}, "notes": ["A Bader charge is not an oxidation state: in a salt it's usually smaller, and in an alloy it also counts how the atoms share the space.", "Our own script averages the atoms' charges, and gives any maximum of the density on a bond between two like atoms of a non-metal or metalloid to those atoms.", "The values leave out spin–orbit coupling.", "The remaining notes are on the crystal's structure and ground state.", "Without spin–orbit coupling, the gap in r²SCAN+rVV10 of a halide of Tl or Pb is typically about 10% too narrow.", "With spin–orbit coupling a gap in r²SCAN+rVV10 is usually too narrow, so it needn't be nearer the real one than the gap without."], "structure": {"cell": {"a": 7.49, "b": 12.972, "c": 12.839, "beta": 101.22}, "sites": [["Pb", "2a", 0, 0, 0], ["Sn", "2d", 0, 0.5, 0.5], ["Sn", "4g", 0, 0.3333, 0], ["Sn", "4h", 0, 0.1666, 0.5], ["Br", "4i", 0.1228, 0, 0.3678], ["Br", "4i", 0.2936, 0, 0.8669], ["Br", "8j", 0.1227, 0.3332, 0.3686], ["Br", "8j", 0.2134, 0.169, 0.1331]], "relaxed_in": "r²SCAN+rVV10", "starting_structure": "a calculated one from the Alexandria database"}, "values": {"mean_charges_e": {"Pb": 1.19, "Sn": 1.18, "Br": -0.59}, "mean_basin_volumes_Å3": {"Pb": 25.1, "Sn": 23.7, "Br": 38.6}}, "ground_state": {"method": "r²SCAN+rVV10", "program": "our DFT code", "energy_above_hull_meV_per_atom": 50, "magnetic_order": "none"}, "run_times": {"this_property": ["Our DFT code, r²SCAN+rVV10 single point with Bader charges (18 atoms, 63 k-points): 11 s on 16 vCPUs (AMD EPYC)."]}}